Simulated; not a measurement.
{"formula": "Ba4IrAg", "space_group": "C2/c", "property": "Mössbauer parameters", "of": {"nucleus": "193Ir"}, "method": {"name": "r²SCAN", "program": "dft", "known_error": "These runs use's own PAW data, which differ from the ground state's."}, "notes": ["Spin–orbit coupling is left out, which can move the gradients at and beside Ir. In our tests it moved some heavy elements' by next to nothing, and Bi's in Bi₂Se₃ by over half."], "values": {"sites": {"Ir": {"isomer_shift_mm_per_s": 2.43, "quadrupole_splitting_mm_per_s": -3.43, "Vzz_1e21_V_per_m2": -20.6, "asymmetry": 0.69, "Vzz_axis": "at 84° to its shortest bond (to Ba)"}}}, "structure": {"cell": {"a": 17.268, "b": 7.829, "c": 7.864, "beta": 113.46}, "sites": [["Ba", "8f", 0.1271, 0.0351, 0.0703], ["Ba", "8f", 0.139, 0.4644, 0.6529], ["Ir", "4c", 0.25, 0.25, 0], ["Ag", "4e", 0, 0.2596, 0.25]], "relaxed_in": "r²SCAN", "starting_structure": "a calculated one from the Alexandria database"}, "ground_state": {"method": "r²SCAN", "program": "dft", "energy_above_hull_meV_per_atom": 57, "magnetic_order": "none"}, "notes_on_the_results": {"notes": ["The parameters are for atoms at rest. Velocities are for the γ ray of 73 keV. The splitting has the sign of eQVzz, for the ground level's tabulated quadrupole moment Q of +751 mb (Stone, IAEA, INDC(NDS)-0833, 2021).", "By Löwdin's projections in the DFT code, Ir's d orbitals hold 8.32 electrons, and dxy + dx²−y² − (dxz + dyz)/2 − dz² is −0.03, with z along the axis of Vzz. These counts move charge from anions to cations, so they compare only between sites with like neighbours, and to about 0.03 electron. A positive imbalance makes Vzz more positive, but uneven p orbitals, which aren't counted, often outweigh it.", "The isomer shift is against Ir metal, from the density at the nucleus by a straight line that is fitted to the measured shifts of 7 sites. So few sites make the known error itself unsure, and five of them are complex ions, which we calculated in salts of our own choice."]}, "run_times": {"this_property": ["r²SCAN single point with electric field gradients (12 atoms, 384 k-points): 2.2 min on 4 vCPUs (Intel Xeon).", "r²SCAN single point with electric field gradients on a coarser k-mesh as a check (12 atoms, 200 k-points): 72 s on 4 vCPUs (Intel Xeon).", "r²SCAN single point (12 atoms, 200 k-points): 31 s on 16 vCPUs (Intel Xeon).", "Together these used 22 vCPU-minutes."]}}